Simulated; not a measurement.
{"formula": "CsGdS2", "space_group": "R-3m", "property": "infrared spectrum", "method": {"name": "r²SCAN+rVV10, from the harmonic vibrations at Γ and the Born charges, with those charges from Berry phases, and with the electronic permittivity in HSE06", "program": "dft", "known_error": "In our tests of r²SCAN on 200 measured infrared and Raman lines of 41 crystals, half of the frequencies were within 1.6% and nine in ten within 7%, soft ones worst, but no intensity was compared with a measurement; none of those tests was on a magnet."}, "notes": ["By symmetry, the optical modes are A1g + Eg, seen in Raman spectra alone; and 2A2u + 2Eu, seen in infrared spectra alone.", "Only a few kinds of bond are examined in naming a mode's motion, so it may also stretch others.", "The magnetic order has less symmetry than the atoms, and the modes are averaged over its domains, so any splitting that it causes is left out.", "The lines are at their harmonic, transverse frequencies. Stability away from Γ wasn't calculated. Intensities are areas, averaged over directions and for a mole of the formula as it's written. A relative one has the largest as 100, and is null where symmetry forbids the line. Brackets give the direction of the field that is absorbed. Only the main shares of the kinetic energy are given.", "The remaining notes are on the crystal's structure and ground state.", "The gap in r²SCAN+rVV10 is typically 20 to 30% too narrow, by our tests.", "r²SCAN+rVV10 can choose the wrong magnetic order, or give one to a crystal that really has none."], "caution": "Some of these results are doubtful; see the notes after them.", "structure": {"cell": {"a": 4.106, "c": 24.085}, "sites": [["Cs", "3a", 0, 0, 0], ["Gd", "3b", 0, 0, 0.5], ["S", "6c", 0, 0, 0.2281]], "relaxed_in": "r²SCAN+rVV10", "starting_structure": "a measured one from the Crystallography Open Database"}, "values": {"infrared_active_lines": 4, "strongest_line_cm-1": 171, "its_intensity_km_per_mol": 1139, "total_intensity_km_per_mol": 1462, "highest_polar_longitudinal_frequency_cm-1": 287, "lines": [{"frequency_cm-1": 59, "symmetry": "Eu (⊥ c)", "relative_intensity": 0, "raman_active": false, "kinetic_energy": "Cs 62%, Gd 33%"}, {"frequency_cm-1": 106, "symmetry": "A2u (∥ c)", "relative_intensity": 5, "raman_active": false, "kinetic_energy": "Cs 62%, Gd 25%"}, {"frequency_cm-1": 171, "symmetry": "Eu (⊥ c)", "relative_intensity": 100, "raman_active": false, "kinetic_energy": "S 77%, Gd 22%", "motion": "stretches Gd–S"}, {"frequency_cm-1": 207, "symmetry": "Eg", "relative_intensity": null, "raman_active": true, "kinetic_energy": "S 100%", "motion": "stretches Gd–S"}, {"frequency_cm-1": 230, "symmetry": "A2u (∥ c)", "relative_intensity": 23, "raman_active": false, "kinetic_energy": "S 69%, Gd 31%", "motion": "stretches Gd–S"}, {"frequency_cm-1": 271, "symmetry": "A1g", "relative_intensity": null, "raman_active": true, "kinetic_energy": "S 100%"}]}, "ground_state": {"method": "r²SCAN+rVV10", "program": "dft", "energy_above_hull_meV_per_atom": 0, "magnetic_order": "antiferromagnetic"}, "notes_on_the_results": {"notes": ["Those differ slightly, which adds to the error of any difference between the runs, and can by itself fail a check.", "The field's k-mesh was a little too coarse. So HSE06's response is corrected by half of the change that PBEsol shows from that mesh to a converged one, since HSE06's electronic permittivity changed by about that share in our tests. Uncorrected, the mean electronic permittivity is 4.48. In our tests HSE06's electronic permittivity was 5% below the measured one in MnO, and 7 to 25% below PBEsol+U's in four oxides.", "The Born charges, as means over directions and each element's atoms, are 1.43 for Cs, 3.56 for Gd and −2.50 for S. A line's dipole needn't follow from the mean Born charges, since their principal values run from 1.09 to 2.12 for Cs and from 2.04 to 4.32 for Gd."]}, "run_times": {"this_property": ["r²SCAN+rVV10 finite-difference Γ-point phonons with their ground state (8 atoms, 80 k-points, spin-polarised): 1.7 min on 16 vCPUs (AMD EPYC).", "r²SCAN+rVV10 single point with Berry-phase polarisation, 9 runs (8 atoms, 196 k-points, spin-polarised): 13 to 29 s each on 16 vCPUs (AMD EPYC), summing to 2.9 min.", "HSE06 single point (8 atoms, 25 k-points, spin-polarised): 25 s on 16 vCPUs (AMD EPYC).", "HSE06 DFPT permittivity and Born charges with their ground state (8 atoms, 25 k-points, spin-polarised): 12 min on 32 vCPUs (AMD EPYC).", "PBEsol single point, 2 runs (8 atoms, spin-polarised): 11 s (48 k-points) and 19 s (200 k-points) on 4 vCPUs (AMD EPYC).", "PBEsol single point with band energies (8 atoms, 200 k-points, bands at 88 k-points, spin-polarised): 16 s on 16 vCPUs (AMD EPYC).", "PBEsol single point with band energies (8 atoms, 200 k-points, bands at 21 k-points, spin-polarised): 22 s on 4 vCPUs (AMD EPYC).", "PBEsol DFPT permittivity and Born charges with their ground state (8 atoms, 25 k-points, spin-polarised): 26 s on 16 vCPUs (AMD EPYC).", "PBEsol DFPT permittivity and Born charges with their ground state (8 atoms, 80 k-points, further k-points of its own for the field's response, spin-polarised): 31 s on 16 vCPUs (AMD EPYC).", "Together these used 8.3 vCPU-hours."]}}